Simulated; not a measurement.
{"formula": "LaTeI", "space_group": "Pmmn", "property": "band gap", "method": {"name": "HSE06, without phonons or spin–orbit coupling, but for the values that name the coupling", "program": "dft", "known_error": "In our tests on 150 semiconductors to which it gave 1 to 4 eV, HSE06 missed the measured gap by 0.3 eV on average, and was up to about 1 eV too narrow in ionic ones."}, "notes": ["The change that spin–orbit coupling makes to the gap is from HSE06 made self-consistent with it.", "In our tests on 16 gaps under 4 eV, HSE06 with the coupling was 0.2 eV narrower than measured on average, and it can be 1 eV narrower in an ionic crystal."], "caution": "The crystal's structure or ground state is in some doubt; see the notes after the results.", "values": {"band_gap_eV": 2.58, "gap_type": "direct", "valence_top_at": "Γ", "conduction_bottom_at": "Γ", "least_direct_gap_eV": 2.58, "band_gap_with_spin_orbit_eV": 2.31, "least_direct_gap_with_spin_orbit_eV": 2.31}, "structure": {"origin_choice": 2, "cell": {"a": 4.657, "b": 6.341, "c": 8.743}, "sites": [["La", "2a", 0.25, 0.25, 0.1511], ["Te", "2b", 0.25, 0.75, 0.105], ["I", "2b", 0.25, 0.75, 0.6001]], "relaxed_in": "r²SCAN+rVV10", "starting_structure": "a calculated one, made by putting other elements into a structure from the Materials Project or the Crystallography Open Database and relaxing it with the learned potential PET-OMat"}, "ground_state": {"method": "r²SCAN+rVV10", "program": "dft", "energy_above_hull_meV_per_atom": 76, "band_gap_eV": 2.23, "band_gap_with_spin_orbit_eV": 2.01, "magnetic_order": "none"}, "notes_on_the_results": {"notes": ["The remaining notes are on the crystal's structure and ground state.", "The crystal's relaxation moved far from the starting structure."]}, "run_times": {"this_property": ["HSE06 single point with band energies, 2 runs (6 atoms): 4 s (18 k-points, bands at 1 k-point) and 11 s (54 k-points, bands at 8 k-points) on 16 vCPUs (AMD EPYC).", "HSE06+SOC single point with band energies (6 atoms, 18 k-points, bands at 1 k-point): 58 s on 16 vCPUs (Intel Xeon Platinum 8124M).", "Together these used 19 vCPU-minutes."]}}